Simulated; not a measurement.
{"formula": "Co2RhSi2", "space_group": "P4/mbm", "property": "magnetocrystalline anisotropy and orbital moments", "method": {"name": "r²SCAN with spin–orbit coupling, in the projected form, by second variation, summed by tetrahedra, without the spins' canting", "program": "dft", "known_error": "On 20 ferromagnetic metals in our tests, given their measured structures and orders, it had the measured easy direction for 16 and the anisotropy constant within a factor of two for 10, but another order can reverse its sign. r²SCAN has no unique form for spins that can tilt. On 60 random magnets with small cells, in the DFT code but with smearing, older PAW data and coarser k-meshes, the spin–orbit part in its multicollinear form, which we trust less, differed from the projected form's by a median of 21%, and had the other sign for 6."}, "notes": ["The anisotropy is for 0 K, and includes the dipolar energy. We haven't tested the orbital moments against measurements.", "The remaining notes are on the crystal's structure and ground state.", "r²SCAN puts the magnetic metals Cr, Fe and Co too low in energy beside many of their compounds, so one that has been made can seem unstable, most of all where that element is among its competing phases.", "r²SCAN can give a metal moments that are too large, or that the real one lacks, and can choose the wrong order."], "structure": {"cell": {"a": 6.536, "c": 2.656}, "sites": [["Co", "4g", 0.1442, 0.6442, 0], ["Rh", "2b", 0, 0, 0.5], ["Si", "4h", 0.3501, 0.8501, 0.5]], "relaxed_in": "r²SCAN", "starting_structure": "a calculated one from the Alexandria database"}, "values": {"anisotropy_constant_MJ_per_m3": -0.37, "anisotropy_energy_meV_per_magnetic_atom": -0.066, "easy_plane_at_right_angles_to": "c", "direction_is_clear_of_the_k_point_error": true, "orbital_moments_μB": {"spins along c": {"Co": 0.013}, "spins along a": {"Co": 0.014}}}, "ground_state": {"method": "r²SCAN", "program": "dft", "energy_above_hull_meV_per_atom": 129, "magnetic_order": "antiferromagnetic"}, "notes_on_the_results": {"notes": ["In the calculated order, spins are parallel out to 2.66 Å, and opposed in all of the Co–Co pairs at 3.55 Å and in none at 3.76 Å. The real crystal's pattern can be another.", "Spin–orbit coupling is added to the collinear state by second variation. In r²SCAN the spin moments within atomic spheres are Co ±0.60 μB.", "The spins lie in the plane at right angles to c. Along c they cost 0.066 meV per magnetic atom more, so K = −0.374 MJ/m³, to within about 0.083 from the k-points and how they are summed.", "In meV per magnetic atom, the energy along a less that along c is made of −0.040 from spin–orbit coupling in second variation with smearing, −0.029 from removing the smearing and +0.003 from the dipolar fields between the atoms (without a sample's shape). Half the change in each element's spin–orbit energy is Co +0.047, Rh −0.083, Si −0.001. That splits what two elements cause together equally between them, and would add up to the first part if second order were exact. The shares leave out what removing the smearing adds, so they are at best a rough guide to which element causes the anisotropy.", "Orbital moments are means over a site's atoms, projected on orthogonalised (Löwdin) atomic orbitals, in second variation, and positive where parallel to the atom's spin.", "The dipolar part is summed over the spin density of the run without spin–orbit coupling. It leaves out each atom's field on itself, taking an atom to be all the points that lie nearest to it.", "In its projected form, r²SCAN sees the spin density only along the direction that is being tested, so a tilt of the spins away from that direction has no exchange field. Symmetry lets the spins cant when they lie along some of these directions. The projected form leaves out the energy of that canting, which can exceed the whole anisotropy, and reverse its sign.", "The finest k-mesh has 8,748 points. The directions' energies are summed on it by tetrahedra, which have no smearing but converge more slowly with the k-mesh. The density, the spin and orbital moments and the elements' shares have a Gaussian smearing of 0.1 eV. The PAW data and the cutoff, of 561 eV, are the defaults of the DFT code."]}, "run_times": {"this_property": ["r²SCAN single point (10 atoms, 324 k-points, spin-polarised): 28 s on 4 vCPUs (Intel Xeon).", "NumPy and SciPy, dipolar sum over the spin density: 7 s on 4 vCPUs (Intel Xeon).", "r²SCAN single point with force-theorem magnetic anisotropy, continued from the converged state, 2 runs (10 atoms, 324 k-points, spin-polarised): 4.0 min (2,592-point k-mesh for the non-self-consistent bands) and 11 min (8,748-point k-mesh for the non-self-consistent bands) on 4 vCPUs (Intel Xeon).", "Together these used 62 vCPU-minutes."]}}